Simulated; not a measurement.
{"step": "CH3C(C)CH* → CH2C(C)CH* + H*", "face": "ε-TaN(10-11)", "about": "Part of a network of reactions for the thermal atomic layer deposition of TaN on itself. The slab was cut from the crystal at rev-vdW-DF2's lattice (a = 5.210, c = 2.913 Å), and is 9.2 Å thick, with its lowest 58% of atoms held and N outermost. In rev-vdW-DF2 it had the lowest surface energy of 12 endings with the film's own formula, of 4 low-index faces that aren't polar, each in its smallest cell. In rev-vdW-DF2's tests of this slab with Cl, CO and an adatom, a finer k-mesh than the energies' moved an energy of adsorption by up to 0.02 eV (0.7%), a wider cell (where the site was the same) by 0.006 eV (0.3%), and more held layers by 0.03 eV (1.1%), where the percentages are of those energies' mean size. Vibrations are taken on a rigid slab, so by the reduced mass the stretch of a bond to one of its N, other than H's, can be a quarter or more too low. The film is taken to be this form of the crystal, though it may grow in another, or be amorphous.", "method": "Plane-wave PAW DFT in our DFT code. rev-vdW-DF2 made the structures and vibrations, from starts that learned potentials proposed, and r²SCAN+rVV10, optB88-vdW and RPBE are single points on those structures. optB88-vdW is close kin to rev-vdW-DF2, so their agreement shows little, and RPBE has no dispersion, so it binds large fragments too weakly. A star marks what is adsorbed. Each fragment is alone in its cell on a clean face, where a film that grows is crowded and rough. Energies are electronic, with no zero-point energy unless they say so. The slab is Ta48N48, with its lowest 56 atoms held, in a cell of 1.12 nm² by 25 Å, with a dipole correction. Its k-mesh is 2×2 shifted for structures and 3×3 shifted for energies, which are extrapolated from a Gaussian smearing of 0.2 eV. Each energy had a search for lower electronic states. rev-vdW-DF2's also tested for a magnet, and the other methods have spin only where it found one. Wavenumbers are with the slab held still, so by the reduced mass the stretch of a bond to one of its atoms is too low, by up to about half where that atom is much the lighter. Reactants and products are each at their lowest found, and apart, from runs that aren't among those timed here. Atoms count as bonded within 1.22 times the sum of their covalent radii plus 0.1 Å, and hollows of different stacking aren't told apart.", "search": "The learned potential PET-MAD began 18 scans and 40 guesses with the bonds half made, and refined the lowest, which it also tried at 24 other places. Another learned potential climbed from 32 copies of the lowest tops. DFT tried 2 of the lowest paths, and a lower one may exist. Moves between sites and conformers are taken to be faster than the step. One calculator jumped between all these structures, which is the likely cause of any warning on its trajectory's energy.", "known_errors": ["Against 15 barriers of small molecules on Ru, Rh, Ir and NiAl, derived from measurements (three are those of functionals that match molecular beams, one of them RPBE), the mean absolute error was 0.41 eV (46% of the mean size) in rev-vdW-DF2, 0.50 (55%) in r²SCAN+rVV10, 0.35 (39%) in optB88-vdW and 0.16 (18%) in RPBE. On average rev-vdW-DF2 put the 7 from the gas 0.56 eV (77%) too low, the 5 splittings on the surface 0.29 eV (31%) too low and the 3 recombinations 0.28 eV (22%) too high. In rev-vdW-DF2, 29 differences between them of over 0.2 eV (0.87 on average) were 58% off, and 86% had the right sign. So rev-vdW-DF2 missed our pass mark (0.2 eV and 25%, with differences under 50% off and 85% right in sign). RPBE met it. Trends between faces are barely tested. No measured case had a halogen, a precursor or a large ligand, or was on Mo or a silicide.", "A random 162 steps were searched again on PET-MAD alone, about three times as hard and from another seed. In rev-vdW-DF2 its top was over 0.1 eV lower (about 14% of a typical barrier) in 24, and that much higher in 11. Only 10 of the lower ones were converged saddles that lead to the products, and those were at most 0.5 eV lower.", "As a test of the program alone, VASP made r²SCAN+rVV10 single points on the same structures for 1099 steps of smaller fragments without spin. Its barriers differed from our DFT code's by a mean 0.004 eV (0.6% of their mean size), and by at most 0.03."], "outcome": "The top is a saddle that was converged on DFT's forces, with a negative curvature along its mode. DFT relaxations from its two sides gave the structures before and after it. Those could stop at 0.05 eV/Å, so either may be a shelf and no true minimum.", "top_above_the_reactants_eV": {"rev-vdW-DF2": 1.21, "r²SCAN+rVV10": 1.19, "optB88-vdW": 1.28, "RPBE": 1.44, "range": "0.25 eV, 20% of their mean size (0.09 eV without RPBE)"}, "reaction_energy_eV": {"rev-vdW-DF2": -0.12, "r²SCAN+rVV10": -0.21, "optB88-vdW": -0.07, "RPBE": 0.2, "range": "0.41 eV, 273% of their mean size (0.14 eV without RPBE)", "signs": "differ, but only by RPBE's"}, "rates": {"about": "By transition-state theory, at kT/h over the highest in free energy of the top and the two sides, with no tunnelling, diffusion or count of equivalent paths. Where two fragments meet, a constant is per site, and is to be multiplied by both coverages. The adsorbate's atoms vibrate harmonically on a rigid slab, with imaginary modes and those under 50 cm⁻¹ raised to that, which understates the entropy of what is loosely bound.", "°C": [200, 300, 400], "forward": {"rev-vdW-DF2_zero_point_change_to_the_top_eV": -0.12, "rev-vdW-DF2_prefactor_over_the_top_at_300_°C_per_s": "6.7e+11", "log10_rate_constant_per_s": {"rev-vdW-DF2": [0.3, 2.3, 3.7], "r²SCAN+rVV10": [0.5, 2.5, 3.9], "optB88-vdW": [-0.5, 1.7, 3.2], "RPBE": [-2.2, 0.3, 2.0], "range": [2.7, 2.2, 1.9], "range_without_RPBE": [1.0, 0.8, 0.7]}}, "backward": {"rev-vdW-DF2_zero_point_change_to_the_top_eV": -0.05, "rev-vdW-DF2_prefactor_over_the_top_at_300_°C_per_s": "1.1e+13", "log10_rate_constant_per_s": {"rev-vdW-DF2": [-0.7, 1.8, 3.5], "r²SCAN+rVV10": [-1.4, 1.2, 3.0], "optB88-vdW": [-0.9, 1.6, 3.3], "RPBE": [0.3, 2.6, 4.2], "range": [1.7, 1.4, 1.2], "range_without_RPBE": [0.7, 0.6, 0.5]}}}, "in_rev-vdW-DF2": {"apart": {"CH3C(C)CH*": "C to 3 Ta; C to 1 N and 1 Ta", "CH2C(C)CH*": "C to 3 Ta; C to 1 Ta (×2); C to 1 N and 1 Ta", "H*": "H to 2 Ta"}, "along_the_path": {"before": {"eV_against_the_top_on_the_structures_mesh": -1.2, "parting_C5–H7_Å": 1.1, "bonded": "C to 3 Ta; C to 1 N and 1 Ta"}, "top": {"eV_against_the_top_on_the_structures_mesh": 0.0, "parting_C5–H7_Å": 1.64, "bonded": "C to 3 Ta; C to 1 Ta (×2); C to 1 N and 1 Ta; H to 1 Ta"}, "after": {"eV_against_the_top_on_the_structures_mesh": -0.45, "parting_C5–H7_Å": 2.61, "bonded": "C to 3 Ta; C to 1 Ta (×2); C to 1 N and 1 Ta; H to 2 Ta"}}, "at_the_top": {"bonds_to_the_slab_Å": {"C1–Ta(s)": [2.22, 2.23, 2.41], "C2–Ta(s)": [2.22], "C3–N(s)": [1.39], "C3–Ta(s)": [2.29], "C5–Ta(s)": [2.49], "H7–Ta(s)": [1.94]}, "own_bonds_Å": {"C1–C2": 1.47, "C2–C3": 1.46, "C3–H4": 1.09, "C2–C5": 1.45, "C5–H6": 1.09, "C5–H8": 1.09}, "bader_charge_e": -1.14, "bader_charges_e": {"C1": -1.0, "C2": -0.13, "C3": 0.2, "H4": 0.05, "C5": -0.1, "H6": 0.05, "H7": -0.27, "H8": 0.06}, "work_function_eV": {"clean": 4.28, "with_it": 3.97}, "d_band_centre_of_the_bonded_atoms_when_clean_eV": 0.94, "largest_move_of_a_slab_atom_Å": 0.34, "wavenumbers_cm-1": "929i 212 266 340 403 427 478 557 619 674 730 886 910 946 972 1056 1181 1226 1308 1425 1489 3016 3072 3104", "structure_Å": "C1 0.00 0.00 0.39; C2 0.22 -1.03 1.41; C3 1.54 -1.65 1.31; H4 1.96 -2.35 2.04; C5 -0.79 -1.97 1.82; H6 -0.54 -2.65 2.64; H7 -0.78 -3.30 0.86; H8 -1.85 -1.67 1.78; Ta(s) 1.57 0.30 -1.15; Ta(s) -1.84 0.32 -0.82; Ta(s) 0.21 -2.25 -0.44; N(s) 2.26 -1.24 0.20"}}, "run_times": ["a search for a fragment's poses with the learned potential PET-MAD (104 atoms): 486 s on 16 vCPUs (AMD EPYC).", "a search for a step's saddles with the learned potential PET-MAD (104 atoms): 604 s on 16 vCPUs (AMD EPYC).", "rev-vdW-DF2 search for a saddle and its ends in our DFT code, with the learned potential PET-MAD choosing the steps (104 atoms): 4,144 s on 16 vCPUs (Intel Xeon).", "rev-vdW-DF2 relaxation of a slab in our DFT code (96 atoms): 72 s on 16 vCPUs (AMD EPYC).", "rev-vdW-DF2 single point on a slab in our DFT code, with a search for lower electronic states, 3 runs (96 to 104 atoms): 51 to 1,028 s each on 16 vCPUs (Intel Xeon).", "r²SCAN+rVV10 single point on a slab in our DFT code, with a search for lower electronic states, 2 runs (96 to 104 atoms): 514 to 1,247 s each on 16 vCPUs (Intel Xeon).", "optB88-vdW single point on a slab in our DFT code, with a search for lower electronic states, 2 runs (96 to 104 atoms): 78 to 160 s each on 16 vCPUs (AMD EPYC).", "RPBE single point on a slab in our DFT code, with a search for lower electronic states, 2 runs (96 to 104 atoms): 145 to 153 s each on 16 vCPUs (Intel Xeon).", "searches for saddles and their ends with a learned potential, and not DFT (104 atoms): 30 s on one shared H100.", "rev-vdW-DF2 force constants of an adsorbate by finite differences in our DFT code, 2 runs (104 atoms): 650 to 774 s each on 16 vCPUs (AMD EPYC, Intel Xeon)."]}